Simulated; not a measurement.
{"series": "About 7.5 foreign atoms per nm² between two crystals of Rh(001)", "what_changes": "their element", "about": "These values are gathered from the members' own records, and the series may have further members that aren't given here. A pair of members is compared in the methods that have both. The methods disagree on it if two put it in opposite orders, each by more than any stated margin, and it's otherwise too close to tell if one is within that margin. Signs are counted likewise. A percentage is null where the mean size is within the margin. Agreement between methods doesn't show that they're right.", "quantities": [{"quantity": "the specific resistance at 300 K, in fΩ m²", "methods_and_checks": ["Landauer transmission at zero bias between perfect leads, by plane-wave DFT, with every method on one structure. The value is 1/G − (1/G₁ + 1/G₂)/2, where G₁ and G₂ are the ballistic conductances of the two leads alone. A join with foreign atoms is in the lowest form that was found with the conductors' faces free to rearrange, and not as a process would leave it. Leads of one conductor are aligned or twinned, so their clean join has no ordinary grain boundary and little or no resistance, whereas two conductors' has its own. Its values can differ twofold between nearly tied forms, or between repeats. This method missed its lab check. On sharp joins of 27 pairs of elemental metals, the main method differed from the resistances measured in cold, mostly sputtered multilayers by a factor of 1.8 on average, with 16 too high, and several off by over threefold. A magnet counted by a quarter of the sum of its two spins' resistances. Without the 4 pairs that mix most in those samples the mean factor was 1.6. Where two pairs' measurements differ by over 75%, it ordered them rightly 83% of the time. Through a layer of h-BN it was many orders of magnitude under the one measurement, whose transferred sheet may not have been in clean contact. We found no usable measurement for a conducting liner, a residue or a compound's join."], "members": [{"member": "C", "note": "It has 6.9 per nm². From the bottom up, the repeat's layers of atoms around the C are 8 Rh / 8 Rh / 8 Rh + 1 C / 8 Rh + 1 C / 8 Rh + 1 C / 8 Rh + 1 C / 8 Rh / 8 Rh, with 1.9, 2.0, 2.0, 2.0, 2.0, 2.0 and 1.9 Å between their mean heights. The plane there that the fewest bonds between the leads' atoms cross has 92% as many as in the lower crystal, counting a bond as fading from 2.77 to 3.09 Å. Other forms, in r²SCAN: 0.261 (0.01 J/m² higher) and 0.221 (0.02 J/m² higher).", "r²SCAN": 0.188, "PBEsol": 0.189, "LAK": 0.187}, {"member": "Cl", "note": "It has 6.9 per nm². From the bottom up, the repeat's layers of atoms around the Cl are 8 Rh / 7 Rh / 1 Cl / 4 Rh + 2 Cl / 7 Rh + 1 Cl / 8 Rh / 8 Rh, with 1.9, 0.7, 1.2, 1.9, 1.9 and 1.9 Å between their mean heights. The plane there that the fewest bonds between the leads' atoms cross has 47% as many as in the lower crystal, counting a bond as fading from 2.77 to 3.09 Å. Other forms, in r²SCAN: 0.55 (0.04 J/m² higher) and 0.519 (0.05 J/m² higher).", "r²SCAN": 0.526, "PBEsol": 0.522, "LAK": 0.522}, {"member": "F", "note": "It has 6.9 per nm². From the bottom up, the repeat's layers of atoms around the F are 8 Rh / 8 Rh / 6 Rh + 1 F / 2 F / 6 Rh + 1 F / 8 Rh / 8 Rh, with 1.9, 1.8, 1.0, 1.0, 1.8 and 1.9 Å between their mean heights. The plane there that the fewest bonds between the leads' atoms cross has 56% as many as in the lower crystal, counting a bond as fading from 2.77 to 3.09 Å. Other forms, in r²SCAN: 0.347 (0.03 J/m² higher) and 0.316 (0.05 J/m² higher).", "r²SCAN": 0.378, "PBEsol": 0.376, "LAK": 0.37}, {"member": "N", "note": "It has 6.9 per nm². From the bottom up, the repeat's layers of atoms around the N are 8 Rh / 8 Rh / 4 N / 8 Rh / 8 Rh, with 1.9, 1.2, 1.2 and 1.9 Å between their mean heights. The plane there that the fewest bonds between the leads' atoms cross has 12% as many as in the lower crystal, counting a bond as fading from 2.77 to 3.09 Å. Other forms, in r²SCAN: 0.614 (0.01 J/m² higher) and 0.526 (0.09 J/m² higher).", "r²SCAN": 0.503, "PBEsol": 0.495, "LAK": 0.506}, {"member": "O", "note": "It has 6.9 per nm². From the bottom up, the repeat's layers of atoms around the O are 8 Rh / 8 Rh / 2 O / 7 Rh / 2 O / 8 Rh / 8 Rh, with 1.9, 1.2, 0.9, 0.9, 1.2 and 1.9 Å between their mean heights. The plane there that the fewest bonds between the leads' atoms cross has 75% as many as in the lower crystal, counting a bond as fading from 2.77 to 3.09 Å.", "r²SCAN": 0.314, "PBEsol": 0.309, "LAK": 0.316}], "agreement": {"margin": 0.02, "all methods": {"on_each_member's_sign": {"agree": 5, "disagree": 0}, "on_each_pair's_order": {"agree": 9, "disagree": 0, "too_close_to_tell": 1}}, "PBEsol against r²SCAN": {"on_each_member's_sign": {"agree": 5, "disagree": 0}, "on_each_pair's_order": {"agree": 10, "disagree": 0}, "mean_difference": -0.0036, "mean_absolute_difference_as_percent_of_the_mean_size": 1.0, "mean_absolute_difference_in_changes_between_members_as_percent_of_their_mean_size": 2.4}, "LAK against r²SCAN": {"on_each_member's_sign": {"agree": 5, "disagree": 0}, "on_each_pair's_order": {"agree": 9, "disagree": 0, "too_close_to_tell": 1}, "mean_difference": -0.0016, "mean_absolute_difference_as_percent_of_the_mean_size": 0.9, "mean_absolute_difference_in_changes_between_members_as_percent_of_their_mean_size": 3.2}}}, {"quantity": "the least work of separation that was found, with the foreign atoms free to take either face, in J/m²", "methods_and_checks": ["Plane-wave DFT, at 0 K, with the other methods as single points. A join with foreign atoms is in the lowest form that was found with the conductors' faces free to rearrange, and not as a process would leave it. Leads of one conductor are aligned or twinned, so their clean join has no ordinary grain boundary and little or no resistance, whereas two conductors' has its own. Its values can differ twofold between nearly tied forms, or between repeats. The work of separation is the least that was found for a cut at the join, with the foreign atoms free to take any place on either face, so a fast crack may need more. The leads' atoms only relax after each such move, though that can rebuild a face. None comes from or goes to the bulk on parting, so the faces keep any vacancies of the join. Works of adhesion missed our lab check, on 12 similar pairs, nearly all with Cu. Clean cells at 0 K differed from the measurements, most of which were made hot, by 99% of their size on average (10 too high)."], "members": [{"member": "C", "note": "It has 6.9 per nm². From the bottom up, the repeat's layers of atoms around the C are 8 Rh / 8 Rh / 8 Rh + 1 C / 8 Rh + 1 C / 8 Rh + 1 C / 8 Rh + 1 C / 8 Rh / 8 Rh, with 1.9, 2.0, 2.0, 2.0, 2.0, 2.0 and 1.9 Å between their mean heights. The plane there that the fewest bonds between the leads' atoms cross has 92% as many as in the lower crystal, counting a bond as fading from 2.77 to 3.09 Å.", "r²SCAN": 3.75, "PBEsol": 4.12, "RPBE": 2.99}, {"member": "Cl", "note": "It has 6.9 per nm². From the bottom up, the repeat's layers of atoms around the Cl are 8 Rh / 7 Rh / 1 Cl / 4 Rh + 2 Cl / 7 Rh + 1 Cl / 8 Rh / 8 Rh, with 1.9, 0.7, 1.2, 1.9, 1.9 and 1.9 Å between their mean heights. The plane there that the fewest bonds between the leads' atoms cross has 47% as many as in the lower crystal, counting a bond as fading from 2.77 to 3.09 Å. On parting, 2 Rh of the leads moved by over 1 Å (up to 2.9), and the work includes whatever that rebuilding gains.", "r²SCAN": 1.45, "PBEsol": 1.78, "RPBE": 0.68}, {"member": "F", "note": "It has 6.9 per nm². From the bottom up, the repeat's layers of atoms around the F are 8 Rh / 8 Rh / 6 Rh + 1 F / 2 F / 6 Rh + 1 F / 8 Rh / 8 Rh, with 1.9, 1.8, 1.0, 1.0, 1.8 and 1.9 Å between their mean heights. The plane there that the fewest bonds between the leads' atoms cross has 56% as many as in the lower crystal, counting a bond as fading from 2.77 to 3.09 Å.", "r²SCAN": 2.63, "PBEsol": 2.79, "RPBE": 1.67}, {"member": "N", "note": "It has 6.9 per nm². From the bottom up, the repeat's layers of atoms around the N are 8 Rh / 8 Rh / 4 N / 8 Rh / 8 Rh, with 1.9, 1.2, 1.2 and 1.9 Å between their mean heights. The plane there that the fewest bonds between the leads' atoms cross has 12% as many as in the lower crystal, counting a bond as fading from 2.77 to 3.09 Å.", "r²SCAN": 3.29, "PBEsol": 3.34, "RPBE": 2.4}, {"member": "O", "note": "It has 6.9 per nm². From the bottom up, the repeat's layers of atoms around the O are 8 Rh / 8 Rh / 2 O / 7 Rh / 2 O / 8 Rh / 8 Rh, with 1.9, 1.2, 0.9, 0.9, 1.2 and 1.9 Å between their mean heights. The plane there that the fewest bonds between the leads' atoms cross has 75% as many as in the lower crystal, counting a bond as fading from 2.77 to 3.09 Å. On parting, 2 Rh of the leads moved by over 1 Å (up to 2.9), and the work includes whatever that rebuilding gains.", "r²SCAN": 3.01, "PBEsol": 3.21, "RPBE": 2.13}], "agreement": {"margin": 0.05, "all methods": {"on_each_member's_sign": {"agree": 5, "disagree": 0}, "on_each_pair's_order": {"agree": 10, "disagree": 0}}, "PBEsol against r²SCAN": {"on_each_member's_sign": {"agree": 5, "disagree": 0}, "on_each_pair's_order": {"agree": 10, "disagree": 0}, "mean_difference": 0.222, "mean_absolute_difference_as_percent_of_the_mean_size": 7.9, "mean_absolute_difference_in_changes_between_members_as_percent_of_their_mean_size": 15.4}, "RPBE against r²SCAN": {"on_each_member's_sign": {"agree": 5, "disagree": 0}, "on_each_pair's_order": {"agree": 10, "disagree": 0}, "mean_difference": -0.852, "mean_absolute_difference_as_percent_of_the_mean_size": 30.1, "mean_absolute_difference_in_changes_between_members_as_percent_of_their_mean_size": 9.9}}}]}